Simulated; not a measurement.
{"formula": "CaCu4Al8", "space_group": "I4/mmm", "property": "plasma frequency and Fermi velocity", "method": {"name": "r²SCAN", "program": "The DFT code and BoltzTraP2 26.3.1", "known_error": "In our tests on 28 metals, its plasma frequencies missed the measured ones by 13% in the median and were mostly too high, most of all in the magnets Fe and FeSn, at 1.7 and 2.6 times the measured."}, "notes": ["BoltzTraP2 interpolated the bands from 265 irreducible k-points. The sums over the Fermi surface are at 300 K, without spin–orbit coupling. The plasma frequency is Drude's, unscreened. All electrons are taken to have one mean free path λ, which isn't calculated. Correlations that make electrons heavier are left out."], "values": {"plasma_frequency_eV": 4.49, "rms_fermi_velocity_1e5_m_per_s": 7.43, "resistivity_times_mean_free_path_1e-16_ohm_m2": 19.4, "lowest_plasma_frequency_eV": 4.42, "highest_plasma_frequency_eV": 4.52, "resistivity_times_mean_free_path_along_best_axis_1e-16_ohm_m2": 19.1, "resistivity_times_mean_free_path_along_worst_axis_1e-16_ohm_m2": 20.2}, "structure": {"cell": {"a": 8.769, "c": 5.106}, "sites": [["Ca", "2a", 0, 0, 0], ["Cu", "8f", 0.25, 0.25, 0.25], ["Al", "8i", 0.348, 0, 0], ["Al", "8j", 0.2789, 0.5, 0]], "relaxed_in": "r²SCAN", "starting_structure": "a calculated one from the Materials Project"}, "ground_state": {"method": "r²SCAN", "program": "dft", "energy_above_hull_meV_per_atom": 0, "magnetic_order": "none"}, "notes_on_the_results": {"notes": ["The plasma frequency is 4.52 eV in the ab plane and 4.42 along c, with a root mean square of 4.49.", "The resistivity times λ is 19.1 × 10⁻¹⁶ Ω m² in the ab plane and 20.2 along c, with a harmonic mean of 19.4."]}, "run_times": {"this_property": ["r²SCAN single point with band energies (13 atoms, 256 k-points, bands at 46 k-points): 10 s on 4 vCPUs (AMD EPYC).", "r²SCAN single point with band energies, 4 runs (13 atoms, 256 k-points): from 11 s to 19 s (both of those: bands at 320 k-points) on 16 vCPUs, summing to 63 s.", "BoltzTraP2, band interpolation and Boltzmann transport, 3 runs (13 atoms, 5 bands): from 5 s (46 irreducible k-points) to 8 s (265 irreducible k-points) on 4 vCPUs (AMD EPYC), summing to 19 s.", "Together these used 19 vCPU-minutes."]}}